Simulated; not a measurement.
{"material": "amorphous Mg₂Nb₂O₇ on GaN", "family": "amorphous insulators on GaN and silicon carbide", "design": {"channel": "GaN", "host": "Mg", "guest": "Nb", "share": 0.5, "nitrogen": 0}, "what": "one periodic stack of amorphous Mg₂Nb₂O₇ and GaN(0001), with two interfaces", "formula": "Ga120Mg20Nb20H18N120O79", "method": "Quenched from the melt with the learned potential PET-MAD, and partly relaxed in r²SCAN with the channel's inner planes held. The barriers use this stack's line-up, HSE06 edges for the channel, and dielectric-dependent PBE0 edges for the vibrating glass. The channel is two mirrored halves, whose backs are capped with hydrogen and face each other across a gap.", "check_against_measurements": {"summary": "Barriers for holes were compared with 18 photoemission values from three groups, mostly of simple oxides on GaN. A change of insulator within one group's values was 0.63 eV off, against 1.03 eV for predicting no change, but among the metal oxides alone it was hardly better than predicting no change. Barriers for electrons failed the same check (1.6 eV off, no better than no change), and oxynitrides, the interface's own dipole and the other properties are unchecked.", "properties": {"barrier for holes": {"bar": "missed, with an error in a change of 0.63 eV, where 0.5 was allowed and predicting no change gives 1.03", "least_change_taken_as_resolved": "0.65 eV"}}, "failed": {"barrier for electrons": "an error in a change of 1.63 eV, against a bar of 0.50 and 1.60 for predicting no change"}}, "known_limit": "Against 12 measured cases on GaN and SiC, ten of this method's conduction edges were within about 0.8 eV, as often high as low. MgO's was about 3 eV too low, and that of an oxide of Al and Ti 1.5 eV too high. So a change in the barrier for electrons between insulators was no better than predicting none.", "caveats": ["By our own rule, a cell is partly crystallised if its cations' strongest Bragg peak is over half a perfect crystal's. Glassy ones have 0.15 to 0.4 of it, and some lie between.", "The hybrid's gaps of these glasses can miss those of real films by about 2 eV either way. Silica's is 9.9 eV against a measured 8.9 (Afanas'ev and Stesmans, 2000), and MgO's barriers on GaN are 2.3 eV for holes and 0.1 for electrons, against a measured 1.2 and 2.8 (Supardan and colleagues, 2019)."], "against_photoemission": "This very pair wasn't compared. In the check's MgO on GaN, the insulator's conduction edge over the channel's valence edge is 2.91 eV below one group's measured value, and the barrier for holes is 1.12 eV above one group's measured value. This design may miss by another amount.", "quench_ps": 13.8, "partly_crystallised": false, "strongest_bragg_peak_of_the_cations": 0.248, "barriers_ev": {"electrons": 1.569, "holes": 0.957}, "r2scan_gap_at_one_k_point_ev": 1.538, "largest_force_left_ev_angstrom": 0.16, "structure_from_learned_potential": {"lattice_angstrom": [[9.567, 5.524, 0.0], [-9.567, 5.524, 0.0], [0.0, 0.0, 46.696]], "sites_fractional": [["Ga", 0.0077, 0.5022, 0.6001], ["Ga", 0.1667, 0.8333, 0.5997], ["Ga", 0.0037, 0.9996, 0.6023], ["Ga", 0.1707, 0.3349, 0.6012], ["Ga", 0.3354, 0.6653, 0.5986], ["Ga", 0.3353, 0.1671, 0.6008], ["Ga", 0.5022, 0.4989, 0.6008], ["Ga", 0.6748, 0.8359, 0.5993], ["Ga", 0.5021, 0.004, 0.5983], ["Ga", 0.669, 0.3327, 0.6012], ["Ga", 0.8341, 0.6663, 0.601], ["Ga", 0.837, 0.1717, 0.6005], ["N", 0.1714, 0.6696, 0.5864], ["N", 0.3343, 0.0008, 0.5865], ["N", 0.1683, 0.1673, 0.5877], ["N", 0.3368, 0.4999, 0.5866], ["N", 0.5048, 0.8353, 0.5873], ["N", 0.5027, 0.3322, 0.5869], ["N", 0.6674, 0.6665, 0.5868], ["N", 0.839, 0.0046, 0.5878], ["N", 0.6693, 0.1682, 0.5864], ["N", 0.8378, 0.5004, 0.5881], ["N", 0.9987, 0.8314, 0.5867], ["N", 0.0057, 0.335, 0.5867], ["Ga", 0.1669, 0.6672, 0.5447], ["Ga", 0.3331, 0.0004, 0.5448], ["Ga", 0.1666, 0.1666, 0.5457], ["Ga", 0.3337, 0.4993, 0.545], ["Ga", 0.5008, 0.8336, 0.5449], ["Ga", 0.5003, 0.3329, 0.5453], ["Ga", 0.6666, 0.6661, 0.545], ["Ga", 0.8349, 0.0012, 0.5455], ["Ga", 0.6675, 0.1675, 0.5448], ["Ga", 0.8339, 0.5001, 0.5456], ["Ga", 0.9993, 0.8331, 0.5452], ["Ga", 0.0012, 0.3335, 0.5451], ["N", 0.0, 0.5, 0.5315], ["N", 0.1667, 0.8333, 0.5315], ["N", 0.0, 0.0, 0.5315], ["N", 0.1667, 0.3333, 0.5315], ["N", 0.3333, 0.6667, 0.5315], ["N", 0.3333, 0.1667, 0.5315], ["N", 0.5, 0.5, 0.5315], ["N", 0.6667, 0.8333, 0.5315], ["N", 0.5, 0.0, 0.5315], ["N", 0.6667, 0.3333, 0.5315], ["N", 0.8333, 0.6667, 0.5315], ["N", 0.8333, 0.1667, 0.5315], ["Ga", 0.0, 0.5, 0.4896], ["Ga", 0.1667, 0.8333, 0.4896], ["Ga", 0.0, 0.0, 0.4896], ["Ga", 0.1667, 0.3333, 0.4896], ["Ga", 0.3333, 0.6667, 0.4896], ["Ga", 0.3333, 0.1667, 0.4896], ["Ga", 0.5, 0.5, 0.4896], ["Ga", 0.6667, 0.8333, 0.4896], ["Ga", 0.5, 0.0, 0.4896], ["Ga", 0.6667, 0.3333, 0.4896], ["Ga", 0.8333, 0.6667, 0.4896], ["Ga", 0.8333, 0.1667, 0.4896], ["N", 0.1667, 0.6667, 0.4759], ["N", 0.3333, 1.0, 0.4759], ["N", 0.1667, 0.1667, 0.4759], ["N", 0.3333, 0.5, 0.4759], ["N", 0.5, 0.8333, 0.4759], ["N", 0.5, 0.3333, 0.4759], ["N", 0.6667, 0.6667, 0.4759], ["N", 0.8333, 1.0, 0.4759], ["N", 0.6667, 0.1667, 0.4759], ["N", 0.8333, 0.5, 0.4759], ["N", 0.0, 0.8333, 0.4759], ["N", 1.0, 0.3333, 0.4759], ["Ga", 0.1667, 0.6667, 0.434], ["Ga", 0.3333, 1.0, 0.434], ["Ga", 0.1667, 0.1667, 0.434], ["Ga", 0.3333, 0.5, 0.434], ["Ga", 0.5, 0.8333, 0.434], ["Ga", 0.5, 0.3333, 0.434], ["Ga", 0.6667, 0.6667, 0.434], ["Ga", 0.8333, 1.0, 0.434], ["Ga", 0.6667, 0.1667, 0.434], ["Ga", 0.8333, 0.5, 0.434], ["Ga", 0.0, 0.8333, 0.434], ["Ga", 1.0, 0.3333, 0.434], ["N", 0.0, 0.5, 0.4203], ["N", 0.1667, 0.8333, 0.4203], ["N", 0.0, 0.0, 0.4203], ["N", 0.1667, 0.3333, 0.4203], ["N", 0.3333, 0.6667, 0.4203], ["N", 0.3333, 0.1667, 0.4203], ["N", 0.5, 0.5, 0.4203], ["N", 0.6667, 0.8333, 0.4203], ["N", 0.5, 0.0, 0.4203], ["N", 0.6667, 0.3333, 0.4203], ["N", 0.8333, 0.6667, 0.4203], ["N", 0.8333, 0.1667, 0.4203], ["Ga", 0.0, 0.5, 0.3784], ["Ga", 0.1667, 0.8333, 0.3784], ["Ga", 0.0, 0.0, 0.3784], ["Ga", 0.1667, 0.3333, 0.3784], ["Ga", 0.3333, 0.6667, 0.3784], ["Ga", 0.3333, 0.1667, 0.3784], ["Ga", 0.5, 0.5, 0.3784], ["Ga", 0.6667, 0.8333, 0.3784], ["Ga", 0.5, 0.0, 0.3784], ["Ga", 0.6667, 0.3333, 0.3784], ["Ga", 0.8333, 0.6667, 0.3784], ["Ga", 0.8333, 0.1667, 0.3784], ["N", 0.1667, 0.6667, 0.3647], ["N", 0.3333, 1.0, 0.3647], ["N", 0.1667, 0.1667, 0.3647], ["N", 0.3333, 0.5, 0.3647], ["N", 0.5, 0.8333, 0.3647], ["N", 0.5, 0.3333, 0.3647], ["N", 0.6667, 0.6667, 0.3647], ["N", 0.8333, 1.0, 0.3647], ["N", 0.6667, 0.1667, 0.3647], ["N", 0.8333, 0.5, 0.3647], ["N", 0.0, 0.8333, 0.3647], ["N", 1.0, 0.3333, 0.3647], ["H", 0.3333, 1.0, 0.3428], ["H", 0.1667, 0.1667, 0.3428], ["H", 0.3333, 0.5, 0.3428], ["H", 0.5, 0.8333, 0.3428], ["H", 0.6667, 0.6667, 0.3428], ["H", 0.6667, 0.1667, 0.3428], ["H", 0.8333, 0.5, 0.3428], ["H", 0.0, 0.8333, 0.3428], ["H", 1.0, 0.3333, 0.3428], ["Ga", 0.9997, 0.5023, 0.9978], ["Ga", 0.1646, 0.8352, 0.0014], ["Ga", 0.9913, 0.0001, 0.0019], ["Ga", 0.1652, 0.3368, 0.9997], ["Ga", 0.3341, 0.6712, 0.9991], ["Ga", 0.3295, 0.1666, 0.0002], ["Ga", 0.4989, 0.4986, 0.0006], ["Ga", 0.6606, 0.8319, 0.9985], ["Ga", 0.4918, 0.9975, 0.001], ["Ga", 0.6658, 0.3366, 0.9991], ["Ga", 0.8279, 0.666, 0.9999], ["Ga", 0.8284, 0.1709, 0.9992], ["N", 0.1654, 0.6681, 0.013], ["N", 0.3264, 0.0009, 0.0147], ["N", 0.1614, 0.1678, 0.0131], ["N", 0.3334, 0.5029, 0.0132], ["N", 0.4969, 0.8334, 0.0141], ["N", 0.4972, 0.3311, 0.0138], ["N", 0.6645, 0.6678, 0.0138], ["N", 0.8261, 0.0023, 0.0136], ["N", 0.6614, 0.168, 0.0136], ["N", 0.8339, 0.5025, 0.0129], ["N", 0.9953, 0.8329, 0.0136], ["N", 0.9976, 0.3353, 0.0131], ["Ga", 0.1666, 0.6663, 0.0552], ["Ga", 0.3328, 0.0004, 0.0561], ["Ga", 0.1663, 0.1673, 0.0555], ["Ga", 0.3337, 0.5008, 0.0553], ["Ga", 0.4998, 0.8331, 0.0555], ["Ga", 0.5002, 0.3329, 0.0555], ["Ga", 0.6667, 0.6674, 0.0555], ["Ga", 0.8314, 0.0003, 0.0554], ["Ga", 0.6663, 0.1671, 0.0552], ["Ga", 0.8338, 0.5002, 0.0551], ["Ga", 0.9992, 0.8328, 0.0557], ["Ga", 0.9994, 0.3335, 0.0551], ["N", 0.0, 0.5, 0.0693], ["N", 0.1667, 0.8333, 0.0693], ["N", 0.0, 0.0, 0.0693], ["N", 0.1667, 0.3333, 0.0693], ["N", 0.3333, 0.6667, 0.0693], ["N", 0.3333, 0.1667, 0.0693], ["N", 0.5, 0.5, 0.0693], ["N", 0.6667, 0.8333, 0.0693], ["N", 0.5, 0.0, 0.0693], ["N", 0.6667, 0.3333, 0.0693], ["N", 0.8333, 0.6667, 0.0693], ["N", 0.8333, 0.1667, 0.0693], ["Ga", 0.0, 0.5, 0.1112], ["Ga", 0.1667, 0.8333, 0.1112], ["Ga", 0.0, 0.0, 0.1112], ["Ga", 0.1667, 0.3333, 0.1112], ["Ga", 0.3333, 0.6667, 0.1112], ["Ga", 0.3333, 0.1667, 0.1112], ["Ga", 0.5, 0.5, 0.1112], ["Ga", 0.6667, 0.8333, 0.1112], ["Ga", 0.5, 0.0, 0.1112], ["Ga", 0.6667, 0.3333, 0.1112], ["Ga", 0.8333, 0.6667, 0.1112], ["Ga", 0.8333, 0.1667, 0.1112], ["N", 0.1667, 0.6667, 0.1249], ["N", 0.3333, 1.0, 0.1249], ["N", 0.1667, 0.1667, 0.1249], ["N", 0.3333, 0.5, 0.1249], ["N", 0.5, 0.8333, 0.1249], ["N", 0.5, 0.3333, 0.1249], ["N", 0.6667, 0.6667, 0.1249], ["N", 0.8333, 1.0, 0.1249], ["N", 0.6667, 0.1667, 0.1249], ["N", 0.8333, 0.5, 0.1249], ["N", 0.0, 0.8333, 0.1249], ["N", 1.0, 0.3333, 0.1249], ["Ga", 0.1667, 0.6667, 0.1669], ["Ga", 0.3333, 1.0, 0.1669], ["Ga", 0.1667, 0.1667, 0.1669], ["Ga", 0.3333, 0.5, 0.1669], ["Ga", 0.5, 0.8333, 0.1669], ["Ga", 0.5, 0.3333, 0.1669], ["Ga", 0.6667, 0.6667, 0.1669], ["Ga", 0.8333, 1.0, 0.1669], ["Ga", 0.6667, 0.1667, 0.1669], ["Ga", 0.8333, 0.5, 0.1669], ["Ga", 0.0, 0.8333, 0.1669], ["Ga", 1.0, 0.3333, 0.1669], ["N", 0.0, 0.5, 0.1806], ["N", 0.1667, 0.8333, 0.1806], ["N", 0.0, 0.0, 0.1806], ["N", 0.1667, 0.3333, 0.1806], ["N", 0.3333, 0.6667, 0.1806], ["N", 0.3333, 0.1667, 0.1806], ["N", 0.5, 0.5, 0.1806], ["N", 0.6667, 0.8333, 0.1806], ["N", 0.5, 0.0, 0.1806], ["N", 0.6667, 0.3333, 0.1806], ["N", 0.8333, 0.6667, 0.1806], ["N", 0.8333, 0.1667, 0.1806], ["Ga", 0.0, 0.5, 0.2225], ["Ga", 0.1667, 0.8333, 0.2225], ["Ga", 0.0, 0.0, 0.2225], ["Ga", 0.1667, 0.3333, 0.2225], ["Ga", 0.3333, 0.6667, 0.2225], ["Ga", 0.3333, 0.1667, 0.2225], ["Ga", 0.5, 0.5, 0.2225], ["Ga", 0.6667, 0.8333, 0.2225], ["Ga", 0.5, 0.0, 0.2225], ["Ga", 0.6667, 0.3333, 0.2225], ["Ga", 0.8333, 0.6667, 0.2225], ["Ga", 0.8333, 0.1667, 0.2225], ["N", 0.1667, 0.6667, 0.2362], ["N", 0.3333, 1.0, 0.2362], ["N", 0.1667, 0.1667, 0.2362], ["N", 0.3333, 0.5, 0.2362], ["N", 0.5, 0.8333, 0.2362], ["N", 0.5, 0.3333, 0.2362], ["N", 0.6667, 0.6667, 0.2362], ["N", 0.8333, 1.0, 0.2362], ["N", 0.6667, 0.1667, 0.2362], ["N", 0.8333, 0.5, 0.2362], ["N", 0.0, 0.8333, 0.2362], ["N", 1.0, 0.3333, 0.2362], ["H", 0.3333, 1.0, 0.258], ["H", 0.1667, 0.1667, 0.258], ["H", 0.3333, 0.5, 0.258], ["H", 0.5, 0.8333, 0.258], ["H", 0.6667, 0.6667, 0.258], ["H", 0.6667, 0.1667, 0.258], ["H", 0.8333, 0.5, 0.258], ["H", 0.0, 0.8333, 0.258], ["H", 1.0, 0.3333, 0.258], ["O", 0.8388, 0.2118, 0.6387], ["O", 0.9322, 0.995, 0.8343], ["O", 0.2096, 0.1689, 0.6874], ["Mg", 0.1412, 0.0482, 0.7236], ["O", 0.0383, 0.3896, 0.9096], ["O", 0.3511, 0.0298, 0.908], ["Nb", 0.6702, 0.5123, 0.6675], ["Mg", 0.4204, 0.4483, 0.8915], ["O", 0.5193, 0.8499, 0.6915], ["Nb", 0.8206, 0.3156, 0.6684], ["Nb", 0.6469, 0.6989, 0.843], ["O", 0.6537, 0.8295, 0.9598], ["Mg", 0.8633, 0.3651, 0.9324], ["Mg", 0.3483, 0.0202, 0.8628], ["O", 0.183, 0.3736, 0.9604], ["O", 0.8114, 0.1225, 0.7376], ["O", 0.9657, 0.5441, 0.8658], ["Mg", 0.6251, 0.1495, 0.9478], ["Nb", 0.9566, 0.2139, 0.7619], ["Nb", 0.2016, 0.7179, 0.8195], ["O", 0.5011, 0.3402, 0.6828], ["O", 0.5239, 0.4646, 0.7453], ["O", 0.0249, 0.7, 0.8133], ["Mg", 0.5107, 0.7097, 0.9322], ["O", 0.6149, 0.7189, 0.8077], ["Mg", 0.6502, 0.1395, 0.7303], ["O", 0.101, 0.0086, 0.9176], ["O", 0.5117, 0.5094, 0.8529], ["O", 0.797, 0.6563, 0.64], ["O", 0.7515, 0.4462, 0.9071], ["O", 0.6686, 0.3269, 0.6408], ["Nb", 0.3031, 0.1608, 0.9218], ["O", 0.9487, 0.9644, 0.9624], ["Mg", 0.4941, 0.1532, 0.6661], ["O", 0.4688, 0.9756, 0.7411], ["O", 0.3275, 0.1575, 0.6408], ["O", 0.152, 0.8688, 0.8606], ["O", 0.0247, 0.8961, 0.692], ["O", 0.9521, 0.7394, 0.908], ["O", 0.2047, 0.3616, 0.6409], ["O", 0.2029, 0.5838, 0.7978], ["O", 0.3571, 0.6724, 0.6391], ["O", 0.3106, 0.172, 0.9609], ["O", 0.0185, 0.5035, 0.9583], ["Nb", 0.0075, 0.852, 0.9415], ["Nb", 0.608, 0.2774, 0.8834], ["Mg", 0.0386, 0.2083, 0.8978], ["O", 0.6598, 0.3053, 0.7454], ["O", 0.3221, 0.9884, 0.6867], ["O", 0.6634, 0.6476, 0.6893], ["Nb", 0.3474, 0.8075, 0.7223], ["O", 0.5296, 0.8897, 0.9122], ["Mg", 0.8407, 0.5494, 0.831], ["O", 0.4325, 0.2249, 0.8632], ["O", 0.6344, 0.8473, 0.8632], ["O", 0.1878, 0.6986, 0.9135], ["O", 0.8103, 0.1714, 0.9595], ["O", 0.6908, 0.4817, 0.7994], ["O", 0.3432, 0.8912, 0.8086], ["O", 0.6704, 0.1803, 0.6878], ["Mg", 0.3949, 0.0229, 0.7772], ["Nb", 0.9465, 0.1626, 0.8305], ["O", 0.3847, 0.6686, 0.7353], ["O", 0.0704, 0.29, 0.8577], ["Nb", 0.332, 0.3303, 0.6677], ["O", 0.0509, 0.5112, 0.6387], ["O", 0.2761, 0.0851, 0.7549], ["O", 0.6896, 0.1912, 0.9079], ["O", 0.5292, 0.4941, 0.9621], ["Mg", 0.3508, 0.8671, 0.9341], ["O", 0.0061, 0.9787, 0.6409], ["Nb", 0.1867, 0.5106, 0.9371], ["O", 0.0644, 0.1218, 0.7513], ["Nb", 0.0787, 0.7095, 0.8844], ["O", 0.0575, 0.3879, 0.748], ["O", 0.0029, 0.3733, 0.6862], ["O", 0.6862, 0.3477, 0.9593], ["Nb", 0.5774, 0.3688, 0.7703], ["O", 0.676, 0.8467, 0.6405], ["O", 0.1631, 0.8443, 0.6387], ["Mg", 0.0103, 0.866, 0.8309], ["O", 0.8383, 0.0545, 0.9036], ["O", 0.3337, 0.6816, 0.9588], ["O", 0.1511, 0.8451, 0.9604], ["O", 0.5483, 0.0758, 0.8639], ["O", 0.4651, 0.9998, 0.9631], ["Nb", 0.1705, 0.9737, 0.6653], ["O", 0.7835, 0.1341, 0.8498], ["Mg", 0.4932, 0.5815, 0.72], ["Nb", 0.5108, 0.8407, 0.6538], ["O", 0.386, 0.316, 0.7942], ["O", 0.6126, 0.6128, 0.9116], ["O", 0.3329, 0.5502, 0.9107], ["O", 0.8301, 0.6668, 0.9584], ["O", 0.845, 0.197, 0.797], ["Mg", 0.5089, 0.3512, 0.8294], ["O", 0.5335, 0.1936, 0.7974], ["O", 0.1727, 0.0276, 0.8107], ["O", 0.2394, 0.267, 0.9017], ["O", 0.5043, 0.997, 0.639], ["O", 0.3263, 0.4756, 0.6882], ["Nb", 0.6671, 0.5156, 0.9353], ["O", 0.4981, 0.329, 0.9136], ["O", 0.812, 0.4805, 0.6816], ["O", 0.8227, 0.7094, 0.8446], ["O", 0.2254, 0.6674, 0.8573], ["O", 0.2267, 0.6696, 0.6876], ["O", 0.6981, 0.3562, 0.8486], ["Mg", 0.2016, 0.5699, 0.758], ["Nb", 0.2126, 0.1616, 0.7849], ["Mg", 0.8489, 0.8308, 0.6646], ["O", 0.5014, 0.4708, 0.6397], ["Mg", 0.1057, 0.4718, 0.8702], ["O", 0.0882, 0.2327, 0.7982], ["Nb", 0.1683, 0.508, 0.6681], ["Mg", 0.6681, 0.1805, 0.8236], ["O", 0.1943, 0.7424, 0.7437], ["Nb", 0.6616, 0.003, 0.8846], ["Mg", 0.8039, 0.0017, 0.9447]]}, "structure_after_r2scan": {"lattice_angstrom": [[9.567, 5.524, 0.0], [-9.567, 5.524, 0.0], [0.0, 0.0, 46.696]], "sites_fractional": [["Ga", 0.0064, 0.502, 0.601], ["Ga", 0.1665, 0.8339, 0.6006], ["Ga", 0.0024, 0.0001, 0.602], ["Ga", 0.1685, 0.3345, 0.6008], ["Ga", 0.3333, 0.6641, 0.5992], ["Ga", 0.3341, 0.1672, 0.6008], ["Ga", 0.5009, 0.4979, 0.6007], ["Ga", 0.6728, 0.835, 0.5996], ["Ga", 0.5, 0.0035, 0.5993], ["Ga", 0.667, 0.3314, 0.6016], ["Ga", 0.8325, 0.6651, 0.6011], ["Ga", 0.8352, 0.1709, 0.601], ["N", 0.17, 0.6694, 0.5868], ["N", 0.3335, 0.0008, 0.5867], ["N", 0.1672, 0.1674, 0.5875], ["N", 0.3357, 0.4999, 0.5867], ["N", 0.5029, 0.8348, 0.5878], ["N", 0.5021, 0.332, 0.5868], ["N", 0.6663, 0.6663, 0.5869], ["N", 0.8368, 0.0039, 0.5878], ["N", 0.6673, 0.1669, 0.5867], ["N", 0.8364, 0.4992, 0.5884], ["N", 0.9981, 0.8311, 0.5871], ["N", 0.0033, 0.3347, 0.587], ["Ga", 0.1667, 0.6672, 0.5451], ["Ga", 0.3331, 0.0003, 0.5451], ["Ga", 0.1666, 0.1667, 0.5456], ["Ga", 0.3337, 0.4995, 0.545], ["Ga", 0.5005, 0.8337, 0.5452], ["Ga", 0.5003, 0.3328, 0.5453], ["Ga", 0.6665, 0.6662, 0.5451], ["Ga", 0.8346, 0.0012, 0.5456], ["Ga", 0.667, 0.1673, 0.5451], ["Ga", 0.8337, 0.4998, 0.5459], ["Ga", 0.9995, 0.833, 0.5455], ["Ga", 0.0007, 0.3336, 0.5453], ["N", 0.0, 0.5, 0.5315], ["N", 0.1667, 0.8333, 0.5315], ["N", 0.0, 0.0, 0.5315], ["N", 0.1667, 0.3333, 0.5315], ["N", 0.3333, 0.6667, 0.5315], ["N", 0.3333, 0.1667, 0.5315], ["N", 0.5, 0.5, 0.5315], ["N", 0.6667, 0.8333, 0.5315], ["N", 0.5, 0.0, 0.5315], ["N", 0.6667, 0.3333, 0.5315], ["N", 0.8333, 0.6667, 0.5315], ["N", 0.8333, 0.1667, 0.5315], ["Ga", 0.0, 0.5, 0.4896], ["Ga", 0.1667, 0.8333, 0.4896], ["Ga", 0.0, 0.0, 0.4896], ["Ga", 0.1667, 0.3333, 0.4896], ["Ga", 0.3333, 0.6667, 0.4896], ["Ga", 0.3333, 0.1667, 0.4896], ["Ga", 0.5, 0.5, 0.4896], ["Ga", 0.6667, 0.8333, 0.4896], ["Ga", 0.5, 0.0, 0.4896], ["Ga", 0.6667, 0.3333, 0.4896], ["Ga", 0.8333, 0.6667, 0.4896], ["Ga", 0.8333, 0.1667, 0.4896], ["N", 0.1667, 0.6667, 0.4759], ["N", 0.3333, 1.0, 0.4759], ["N", 0.1667, 0.1667, 0.4759], ["N", 0.3333, 0.5, 0.4759], ["N", 0.5, 0.8333, 0.4759], ["N", 0.5, 0.3333, 0.4759], ["N", 0.6667, 0.6667, 0.4759], ["N", 0.8333, 1.0, 0.4759], ["N", 0.6667, 0.1667, 0.4759], ["N", 0.8333, 0.5, 0.4759], ["N", 0.0, 0.8333, 0.4759], ["N", 1.0, 0.3333, 0.4759], ["Ga", 0.1667, 0.6667, 0.434], ["Ga", 0.3333, 1.0, 0.434], ["Ga", 0.1667, 0.1667, 0.434], ["Ga", 0.3333, 0.5, 0.434], ["Ga", 0.5, 0.8333, 0.434], ["Ga", 0.5, 0.3333, 0.434], ["Ga", 0.6667, 0.6667, 0.434], ["Ga", 0.8333, 1.0, 0.434], ["Ga", 0.6667, 0.1667, 0.434], ["Ga", 0.8333, 0.5, 0.434], ["Ga", 0.0, 0.8333, 0.434], ["Ga", 1.0, 0.3333, 0.434], ["N", 0.0, 0.5, 0.4203], ["N", 0.1667, 0.8333, 0.4203], ["N", 0.0, 0.0, 0.4203], ["N", 0.1667, 0.3333, 0.4203], ["N", 0.3333, 0.6667, 0.4203], ["N", 0.3333, 0.1667, 0.4203], ["N", 0.5, 0.5, 0.4203], ["N", 0.6667, 0.8333, 0.4203], ["N", 0.5, 0.0, 0.4203], ["N", 0.6667, 0.3333, 0.4203], ["N", 0.8333, 0.6667, 0.4203], ["N", 0.8333, 0.1667, 0.4203], ["Ga", 0.0, 0.5, 0.3784], ["Ga", 0.1667, 0.8333, 0.3784], ["Ga", 0.0, 0.0, 0.3784], ["Ga", 0.1667, 0.3333, 0.3784], ["Ga", 0.3333, 0.6667, 0.3784], ["Ga", 0.3333, 0.1667, 0.3784], ["Ga", 0.5, 0.5, 0.3784], ["Ga", 0.6667, 0.8333, 0.3784], ["Ga", 0.5, 0.0, 0.3784], ["Ga", 0.6667, 0.3333, 0.3784], ["Ga", 0.8333, 0.6667, 0.3784], ["Ga", 0.8333, 0.1667, 0.3784], ["N", 0.1667, 0.6667, 0.3647], ["N", 0.3333, 1.0, 0.3647], ["N", 0.1667, 0.1667, 0.3647], ["N", 0.3333, 0.5, 0.3647], ["N", 0.5, 0.8333, 0.3647], ["N", 0.5, 0.3333, 0.3647], ["N", 0.6667, 0.6667, 0.3647], ["N", 0.8333, 1.0, 0.3647], ["N", 0.6667, 0.1667, 0.3647], ["N", 0.8333, 0.5, 0.3647], ["N", 0.0, 0.8333, 0.3647], ["N", 1.0, 0.3333, 0.3647], ["H", 0.3333, 1.0, 0.3428], ["H", 0.1667, 0.1667, 0.3428], ["H", 0.3333, 0.5, 0.3428], ["H", 0.5, 0.8333, 0.3428], ["H", 0.6667, 0.6667, 0.3428], ["H", 0.6667, 0.1667, 0.3428], ["H", 0.8333, 0.5, 0.3428], ["H", 0.0, 0.8333, 0.3428], ["H", 1.0, 0.3333, 0.3428], ["Ga", 0.0011, 0.5006, 0.9977], ["Ga", 0.1664, 0.8333, 0.0024], ["Ga", 0.9942, 0.9985, 0.0005], ["Ga", 0.1661, 0.3355, 0.0001], ["Ga", 0.335, 0.669, 0.9997], ["Ga", 0.3312, 0.1669, 0.0006], ["Ga", 0.5015, 0.4991, 0.9996], ["Ga", 0.6626, 0.8309, 0.9992], ["Ga", 0.4947, 0.9962, 0.0022], ["Ga", 0.666, 0.3333, 0.9986], ["Ga", 0.8295, 0.6641, 0.0001], ["Ga", 0.8281, 0.1691, 0.9985], ["N", 0.1663, 0.6656, 0.0135], ["N", 0.3281, 0.0011, 0.0151], ["N", 0.1621, 0.1661, 0.013], ["N", 0.3352, 0.5011, 0.0132], ["N", 0.4984, 0.8309, 0.0148], ["N", 0.499, 0.332, 0.0135], ["N", 0.6665, 0.6664, 0.014], ["N", 0.8302, 0.0018, 0.013], ["N", 0.6634, 0.167, 0.014], ["N", 0.8348, 0.5001, 0.0128], ["N", 0.9966, 0.8325, 0.0137], ["N", 0.998, 0.3333, 0.013], ["Ga", 0.1665, 0.6656, 0.0553], ["Ga", 0.333, 0.0006, 0.0562], ["Ga", 0.1659, 0.1667, 0.0553], ["Ga", 0.3342, 0.5005, 0.0551], ["Ga", 0.5, 0.8326, 0.0558], ["Ga", 0.5006, 0.3334, 0.0552], ["Ga", 0.6667, 0.6669, 0.0554], ["Ga", 0.8323, 0.0006, 0.0549], ["Ga", 0.6668, 0.1674, 0.0553], ["Ga", 0.8338, 0.4998, 0.0548], ["Ga", 0.999, 0.833, 0.0556], ["Ga", 0.9992, 0.3332, 0.0548], ["N", 0.0, 0.5, 0.0693], ["N", 0.1667, 0.8333, 0.0693], ["N", 0.0, 0.0, 0.0693], ["N", 0.1667, 0.3333, 0.0693], ["N", 0.3333, 0.6667, 0.0693], ["N", 0.3333, 0.1667, 0.0693], ["N", 0.5, 0.5, 0.0693], ["N", 0.6667, 0.8333, 0.0693], ["N", 0.5, 0.0, 0.0693], ["N", 0.6667, 0.3333, 0.0693], ["N", 0.8333, 0.6667, 0.0693], ["N", 0.8333, 0.1667, 0.0693], ["Ga", 0.0, 0.5, 0.1112], ["Ga", 0.1667, 0.8333, 0.1112], ["Ga", 0.0, 0.0, 0.1112], ["Ga", 0.1667, 0.3333, 0.1112], ["Ga", 0.3333, 0.6667, 0.1112], ["Ga", 0.3333, 0.1667, 0.1112], ["Ga", 0.5, 0.5, 0.1112], ["Ga", 0.6667, 0.8333, 0.1112], ["Ga", 0.5, 0.0, 0.1112], ["Ga", 0.6667, 0.3333, 0.1112], ["Ga", 0.8333, 0.6667, 0.1112], ["Ga", 0.8333, 0.1667, 0.1112], ["N", 0.1667, 0.6667, 0.1249], ["N", 0.3333, 1.0, 0.1249], ["N", 0.1667, 0.1667, 0.1249], ["N", 0.3333, 0.5, 0.1249], ["N", 0.5, 0.8333, 0.1249], ["N", 0.5, 0.3333, 0.1249], ["N", 0.6667, 0.6667, 0.1249], ["N", 0.8333, 1.0, 0.1249], ["N", 0.6667, 0.1667, 0.1249], ["N", 0.8333, 0.5, 0.1249], ["N", 0.0, 0.8333, 0.1249], ["N", 1.0, 0.3333, 0.1249], ["Ga", 0.1667, 0.6667, 0.1669], ["Ga", 0.3333, 1.0, 0.1669], ["Ga", 0.1667, 0.1667, 0.1669], ["Ga", 0.3333, 0.5, 0.1669], ["Ga", 0.5, 0.8333, 0.1669], ["Ga", 0.5, 0.3333, 0.1669], ["Ga", 0.6667, 0.6667, 0.1669], ["Ga", 0.8333, 1.0, 0.1669], ["Ga", 0.6667, 0.1667, 0.1669], ["Ga", 0.8333, 0.5, 0.1669], ["Ga", 0.0, 0.8333, 0.1669], ["Ga", 1.0, 0.3333, 0.1669], ["N", 0.0, 0.5, 0.1806], ["N", 0.1667, 0.8333, 0.1806], ["N", 0.0, 0.0, 0.1806], ["N", 0.1667, 0.3333, 0.1806], ["N", 0.3333, 0.6667, 0.1806], ["N", 0.3333, 0.1667, 0.1806], ["N", 0.5, 0.5, 0.1806], ["N", 0.6667, 0.8333, 0.1806], ["N", 0.5, 0.0, 0.1806], ["N", 0.6667, 0.3333, 0.1806], ["N", 0.8333, 0.6667, 0.1806], ["N", 0.8333, 0.1667, 0.1806], ["Ga", 0.0, 0.5, 0.2225], ["Ga", 0.1667, 0.8333, 0.2225], ["Ga", 0.0, 0.0, 0.2225], ["Ga", 0.1667, 0.3333, 0.2225], ["Ga", 0.3333, 0.6667, 0.2225], ["Ga", 0.3333, 0.1667, 0.2225], ["Ga", 0.5, 0.5, 0.2225], ["Ga", 0.6667, 0.8333, 0.2225], ["Ga", 0.5, 0.0, 0.2225], ["Ga", 0.6667, 0.3333, 0.2225], ["Ga", 0.8333, 0.6667, 0.2225], ["Ga", 0.8333, 0.1667, 0.2225], ["N", 0.1667, 0.6667, 0.2362], ["N", 0.3333, 1.0, 0.2362], ["N", 0.1667, 0.1667, 0.2362], ["N", 0.3333, 0.5, 0.2362], ["N", 0.5, 0.8333, 0.2362], ["N", 0.5, 0.3333, 0.2362], ["N", 0.6667, 0.6667, 0.2362], ["N", 0.8333, 1.0, 0.2362], ["N", 0.6667, 0.1667, 0.2362], ["N", 0.8333, 0.5, 0.2362], ["N", 0.0, 0.8333, 0.2362], ["N", 1.0, 0.3333, 0.2362], ["H", 0.3333, 1.0, 0.258], ["H", 0.1667, 0.1667, 0.258], ["H", 0.3333, 0.5, 0.258], ["H", 0.5, 0.8333, 0.258], ["H", 0.6667, 0.6667, 0.258], ["H", 0.6667, 0.1667, 0.258], ["H", 0.8333, 0.5, 0.258], ["H", 0.0, 0.8333, 0.258], ["H", 1.0, 0.3333, 0.258], ["O", 0.8323, 0.2048, 0.6393], ["O", 0.9365, 0.9804, 0.8326], ["O", 0.1949, 0.1686, 0.6865], ["Mg", 0.2405, 0.0972, 0.7235], ["O", 0.0416, 0.3844, 0.9088], ["O", 0.4422, 0.1016, 0.9153], ["Nb", 0.6652, 0.5049, 0.667], ["Mg", 0.4024, 0.4341, 0.889], ["O", 0.5146, 0.8437, 0.6919], ["Nb", 0.8137, 0.3081, 0.6691], ["Nb", 0.6511, 0.6949, 0.8431], ["O", 0.6604, 0.8294, 0.9607], ["Mg", 0.8604, 0.3529, 0.9329], ["Mg", 0.3556, 0.0294, 0.8421], ["O", 0.183, 0.3688, 0.9608], ["O", 0.8311, 0.0979, 0.7327], ["O", 0.9611, 0.539, 0.8674], ["Mg", 0.6079, 0.1371, 0.9447], ["Nb", 0.9754, 0.183, 0.7581], ["Nb", 0.2028, 0.7007, 0.8201], ["O", 0.4917, 0.3361, 0.6832], ["O", 0.528, 0.4309, 0.7448], ["O", 0.0267, 0.6811, 0.814], ["Mg", 0.5198, 0.6966, 0.9342], ["O", 0.6204, 0.715, 0.8077], ["Mg", 0.6607, 0.1074, 0.7306], ["O", 0.1477, 0.9832, 0.9172], ["O", 0.5133, 0.5079, 0.8535], ["O", 0.7923, 0.6507, 0.64], ["O", 0.7475, 0.4353, 0.9084], ["O", 0.6629, 0.3226, 0.6414], ["Nb", 0.3122, 0.1641, 0.9225], ["O", 0.9648, 0.9662, 0.9597], ["Mg", 0.4838, 0.1495, 0.6675], ["O", 0.4759, 0.9453, 0.7426], ["O", 0.3235, 0.1606, 0.6404], ["O", 0.1646, 0.8634, 0.8595], ["O", 0.0013, 0.864, 0.6882], ["O", 0.9532, 0.7291, 0.908], ["O", 0.1961, 0.3599, 0.6404], ["O", 0.2072, 0.5606, 0.8011], ["O", 0.3515, 0.6708, 0.6397], ["O", 0.3132, 0.178, 0.9613], ["O", 0.0205, 0.4961, 0.9583], ["Nb", 0.0146, 0.8392, 0.9416], ["Nb", 0.5919, 0.2615, 0.8873], ["Mg", 0.0322, 0.2021, 0.8955], ["O", 0.6431, 0.2429, 0.7535], ["O", 0.3066, 0.0135, 0.6909], ["O", 0.6556, 0.6346, 0.6899], ["Nb", 0.3512, 0.7717, 0.726], ["O", 0.5365, 0.886, 0.9138], ["Mg", 0.8361, 0.534, 0.8329], ["O", 0.4196, 0.2113, 0.8646], ["O", 0.6328, 0.8381, 0.8634], ["O", 0.1943, 0.6993, 0.9137], ["O", 0.8059, 0.165, 0.9591], ["O", 0.6845, 0.449, 0.8003], ["O", 0.3464, 0.8794, 0.8105], ["O", 0.6653, 0.1737, 0.6891], ["Mg", 0.4244, 0.0129, 0.7784], ["Nb", 0.9428, 0.1435, 0.8275], ["O", 0.3932, 0.6371, 0.738], ["O", 0.0616, 0.2771, 0.8551], ["Nb", 0.3232, 0.324, 0.6661], ["O", 0.0473, 0.5114, 0.6397], ["O", 0.3464, 0.1236, 0.7585], ["O", 0.7049, 0.1887, 0.9062], ["O", 0.536, 0.5112, 0.961], ["Mg", 0.3572, 0.8475, 0.9368], ["O", 0.9988, 0.9804, 0.6407], ["Nb", 0.1884, 0.5027, 0.9367], ["O", 0.1068, 0.1105, 0.7506], ["Nb", 0.0867, 0.7085, 0.8841], ["O", 0.0733, 0.362, 0.7467], ["O", 0.9969, 0.3691, 0.6867], ["O", 0.6784, 0.3374, 0.9593], ["Nb", 0.5637, 0.3314, 0.7723], ["O", 0.6715, 0.8425, 0.6409], ["O", 0.1675, 0.8487, 0.6394], ["Mg", 0.0139, 0.8517, 0.8307], ["O", 0.8393, 0.0443, 0.9026], ["O", 0.334, 0.6729, 0.9595], ["O", 0.1504, 0.8274, 0.9622], ["O", 0.5409, 0.061, 0.8645], ["O", 0.4663, 0.9853, 0.9647], ["Nb", 0.1498, 0.9669, 0.6658], ["O", 0.782, 0.1177, 0.8468], ["Mg", 0.4993, 0.554, 0.721], ["Nb", 0.5064, 0.8372, 0.6542], ["O", 0.3923, 0.3197, 0.7979], ["O", 0.6426, 0.6367, 0.9114], ["O", 0.3425, 0.5452, 0.9125], ["O", 0.8381, 0.6642, 0.9593], ["O", 0.8578, 0.1624, 0.7912], ["Mg", 0.5154, 0.3489, 0.8325], ["O", 0.5083, 0.1645, 0.8069], ["O", 0.1923, 0.0188, 0.8129], ["O", 0.2276, 0.2537, 0.903], ["O", 0.4969, 0.9936, 0.6403], ["O", 0.3188, 0.4676, 0.6877], ["Nb", 0.6726, 0.5211, 0.9337], ["O", 0.4977, 0.3521, 0.9121], ["O", 0.8026, 0.4708, 0.6827], ["O", 0.8246, 0.6991, 0.8445], ["O", 0.2179, 0.648, 0.8577], ["O", 0.228, 0.6609, 0.6905], ["O", 0.689, 0.3445, 0.8519], ["Mg", 0.2095, 0.5362, 0.7617], ["Nb", 0.2316, 0.1576, 0.7875], ["Mg", 0.8355, 0.8245, 0.6637], ["O", 0.497, 0.4689, 0.6395], ["Mg", 0.0817, 0.4519, 0.8683], ["O", 0.1026, 0.2188, 0.7973], ["Nb", 0.1632, 0.5023, 0.6689], ["Mg", 0.6571, 0.173, 0.8301], ["O", 0.2043, 0.7126, 0.7489], ["Nb", 0.658, 0.9943, 0.8847], ["Mg", 0.8061, 0.9979, 0.9438]]}, "definitions": "The barrier for holes is the channel's valence edge less the insulator's, and that for electrons is the insulator's conduction edge less the channel's. By our own rule, the glass's valence edge passes over one filled level for every 20 anions, which in oxides usually puts it 0.2 to 0.7 eV under the highest, and with nitrogen can put it further. Its conduction edge passes over up to as many empty levels that are spread over fewer than ten atoms.", "run_times": ["r²SCAN and HSE06 on the channel's crystal (4 atoms): 11 s on 16 vCPUs (Intel Xeon).", "melt, quench and vibrations of the glass with PET-MAD, 6 runs (110 atoms): 2,274 to 3,875 s each on 4 vCPUs (AMD EPYC).", "r²SCAN relaxation of the glass in the DFT code, 6 runs (110 atoms): 249 to 923 s each on 16 vCPUs (AMD EPYC, Intel Xeon).", "levels of the glass in the DFT code, once with HSE06 and twice with dielectric-dependent PBE0, 6 runs (110 atoms): 264 to 522 s each on 16 vCPUs (AMD EPYC, Intel Xeon).", "melt and quench of the insulator on the channel with PET-MAD, 10 runs (287 atoms): 657 to 1,606 s each on 16 vCPUs (AMD EPYC, Intel Xeon).", "r²SCAN relaxation of the stack in the DFT code, 10 runs (377 atoms): 458 to 777 s each on 16 vCPUs (AMD EPYC, Intel Xeon)."]}